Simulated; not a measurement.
{"formula": "Np(IO3)4", "space_group": "P4_2/n", "property": "lattice thermal conductivity", "of": {"temperature_K": 300}, "method": {"name": "the phonons' Boltzmann equation with three-phonon, four-phonon and isotope scattering but none by spins, and wave-like tunnelling between branches, on forces from r²SCAN+rVV10", "program": "The DFT code, phono3py 4.13 and FourPhonon 1.3, with our own scripts for the force constants", "known_error": "Our test against measurement left out runs that failed such a check."}, "notes": ["The forces are those of the ferromagnetic state that was calculated, at 0 K. Heat that the spins carry is left out, and so is their scattering of phonons. That scattering would lower the lattice's part, above all where the spins are disordered. In our test at 300 K, MnF₂, MnO and MnTe, and NiO and Fe₂O₃ with a U, came out at 0.7 to 1.4 times their measured conductivities, but Cr₂O₃ at 3.4 times.", "Np is taken as one isotope, and the defects that radioactive decay leaves in a real crystal, which lower its conductivity, are left out.", "Wavevectors q are in the reciprocal axes of the conventional cell.", "The vibrations are calculated without spin–orbit coupling, which can shift them with such heavy atoms.", "We haven't tested the vibrations of any compound of Np, Pu, Am or Cm against measurement.", "The remaining notes are on the crystal's structure and ground state.", "A partly filled 5f shell has several states in r²SCAN, and a calculation can end in one that is up to 0.1 eV per atom above the lowest, with another gap and another ranking of the magnetic orders.", "The ground state's moments on neptunium are the spins alone, without the orbital moments that spin–orbit coupling brings. The real moments on neptunium, and their order, may be quite different, or they may vanish.", "r²SCAN puts the filled 5f levels of neptunium too high and the empty ones too low, so the real gap may be much wider than r²SCAN's, as it was by 1.5 to 2 eV in our tests of three dioxides.", "With spin–orbit coupling a gap in r²SCAN+rVV10 is usually too narrow, so it needn't be nearer the real one than the gap without.", "r²SCAN+rVV10 can choose the wrong magnetic order, or give one to a crystal that really has none."], "caution": "Some of these results are doubtful; see the notes after them.", "structure": {"origin_choice": 2, "cell": {"a": 9.771, "c": 5.297}, "sites": [["Np", "2a", 0.25, 0.25, 0.25], ["I", "8g", 0.0289, 0.7488, 0.22], ["O", "8g", 0.0565, 0.3352, 0.0436], ["O", "8g", 0.0922, 0.326, 0.5514], ["O", "8g", 0.1259, 0.8356, 0.7545]], "relaxed_in": "r²SCAN+rVV10", "starting_structure": "a measured one from the Crystallography Open Database"}, "values": {"conductivity_W_per_m_K": null}, "ground_state": {"method": "r²SCAN+rVV10", "program": "dft", "energy_above_hull_meV_per_atom": 6, "magnetic_order": "ferromagnetic", "kind_of_order_is_decided_in_this_method": false}, "notes_on_the_results": {"notes": ["The conductivity isn't settled, since much of the heat would pass by tunnelling between modes, which this method overestimates in a crystal of weakly bound layers, chains or molecules.", "The solution itself came to 0.91 W/(m K), as a mean over directions. That and the figures below may be far off, and count as no values. The force constants were fitted to the forces in 42 randomly displaced supercells, with Born charges found by perturbation theory with PBEsol+U, on the crystal as relaxed in that, with a U of 4 eV on Np.", "By direction, the solution came to 0.73 W/(m K) in the plane of a and b, and 1.28 along c. The lowest isn't settled, since much of it is tunnelling between modes, which this method overestimates across weakly bound layers or chains.", "The heat capacity is 2.15 MJ/(m³ K). In displacements as large as classical thermal motion's, the cubic forces are 15% of the harmonic ones. The strongest bonds set that figure, which says little of a loosely held atom. Over all the modes, most of which carry little heat, the phonons' widths are on average 5.9% of their frequencies. Four-phonon collisions make 11% of the scattering of those that carry the heat.", "Half of the heat is carried by phonons below 91 cm⁻¹, and nine tenths below 400, in a spectrum that reaches 831 and whose widest gap runs from 444 to 665. Half is carried by free paths of over 1.4 nm, in modes that hold 7.3% of the heat capacity. Half is carried by phonons that are faster than 1.5 km/s, and half by those that live longer than 0.90 ps. These medians follow whichever modes still carry the heat, so more scattering can raise them.", "By frequency, in steps of 100 cm⁻¹ from zero, the shares of the heat are 54, 17, 14, 5, 3, 0 and 3%, with 5% above 700. By branch, counted from the lowest at each wavevector, the first 6 carry 5, 9, 7, 9, 6 and 3%, and the other 96 together 61%.", "These are the 8 modes with the largest shares of the heat on this mesh of 175 wavevectors, each with its number of equivalent wavevectors, its frequency, speed and lifetime, and their joint share: branch 4 at q = (1/5, 0, 1/7), ×8, 41 cm⁻¹, 3.8 km/s, 1.0 ps, 2.4%; branch 2 at q = (1/5, 0, 1/7), ×8, 19 cm⁻¹, 2.1 km/s, 3.4 ps, 2.3%; branch 2 at q = (2/5, 0, 1/7), ×8, 31 cm⁻¹, 1.7 km/s, 7.0 ps, 1.9%; branch 4 at q = (0, 0, 1/7), ×2, 40 cm⁻¹, 4.0 km/s, 2.4 ps, 1.8%; branch 2 at q = (1/5, 1/5, 1/7), ×8, 27 cm⁻¹, 2.3 km/s, 2.4 ps, 1.5%; branch 3 at q = (2/5, 2/5, 1/7), ×8, 36 cm⁻¹, 3.7 km/s, 0.99 ps, 1.4%; branch 1 at q = (1/5, 0, 1/7), ×8, 15 cm⁻¹, 1.7 km/s, 2.0 ps, 1.1%; branch 3 at q = (1/5, 2/5, 1/7), ×8, 37 cm⁻¹, 2.6 km/s, 1.5 ps, 1.0%. The modes nearest Γ also stand for the longer waves that the mesh misses, so their shares, and those of the lowest frequencies, depend on the mesh.", "It would be 5% higher without four-phonon scattering, the same with one isotope of each element, and 5% lower by relaxation times, which treat every collision as resisting the flow. Tunnelling between modes gives 46% of it, or 0.42 W/(m K), which is left out of the shares of the heat above. Our own correction for the longest sound waves, which phono3py's mesh samples poorly, gives 3% of the conductivity. In grains of 100 nm, whose walls scatter every phonon, it is 0.90 W/(m K), or 99% as much. That includes 0.42 W/(m K) of tunnelling, which was calculated again with the walls' scattering added to the modes' widths. Of the heat in those grains, tunnelling aside, half is carried below 93 cm⁻¹ and nine tenths below 407, and the lowest three branches carry 20%. Tunnelling isn't calculated again for the mean values without four-phonon scattering and with one isotope of each element, but is held at 0.42 W/(m K).", "By the fitted force constants, the lowest optical mode at Γ is 16 cm⁻¹, moving the atoms mostly along c, with 56% of its kinetic energy on I, 28% on Np and 16% on O; and the lowest mode of the waves that double the cell, at M, is 8 cm⁻¹, moving the atoms mostly along c, with 55% of its kinetic energy on I, 26% on Np and 19% on O. Under 40 cm⁻¹ the fit can be off by tens of cm⁻¹, and can hide a weak instability. A mode can be low because its atoms are heavy, so these shares needn't show which atom is held most loosely.", "At 300 K its phonons are strongly damped. Heat then also shifts their frequencies, which is left out, and can change the value by a third or more.", "Its harmonic spectrum, by frozen waves, leaves it unsettled whether any mode is imaginary. The lowest came out at 4i cm⁻¹ at q = (1/3, 1/3, 0).", "The remaining notes are on the crystal's structure and ground state.", "The magnetic order is undecided, since the lowest states are too close to rank with confidence.", "The ground state's band edges weren't searched for again with spin–orbit coupling, so its gap with that may be too wide."]}, "run_times": {"this_property": ["Drawing of randomly displaced supercells: 2 s on 4 vCPUs (AMD EPYC).", "r²SCAN+rVV10 single point, with its SCF unconverged, 6 runs (spin-polarised): from 12 min (102 atoms, 6 k-points) to 4.4 h (170 atoms, 9 k-points) on 16 vCPUs, summing to 6.6 h.", "r²SCAN+rVV10 single point, with its SCF unconverged (170 atoms, 2×2×2 k-mesh, spin-polarised): 80 min on 32 vCPUs (Intel Xeon).", "r²SCAN+rVV10 single point, 9 runs (spin-polarised): from 15 min (136 atoms, 4 k-points) to 4.4 h (170 atoms, 9 k-points) on 32 vCPUs, summing to 11 h.", "r²SCAN+rVV10 single point, 39 runs (spin-polarised): from 7.6 min (136 atoms, 4 k-points) to 2.7 h (170 atoms, 9 k-points) on 16 vCPUs, summing to 23 h.", "r²SCAN+rVV10 single point, out of memory (170 atoms, 2×2×2 k-mesh, spin-polarised): 1 s on 32 vCPUs (Intel Xeon).", "PBEsol+U single point, 2 runs (34 atoms, 24 k-points, spin-polarised): 49 s to 1.8 min each on 4 vCPUs (Intel Xeon).", "PBEsol+U search for the lowest filling of the orbitals (34 atoms, 8 k-points, spin-polarised, light settings): 4.8 min on 4 vCPUs (Intel Xeon).", "PBEsol+U relaxation, 2 runs (34 atoms, spin-polarised): 72 s (72 k-points, 2 steps) and 99 s (24 k-points, 13 steps) on 16 vCPUs.", "PBEsol+U single point with band energies, 3 runs (34 atoms, 72 k-points, spin-polarised): from 24 s (bands at 19 k-points) to 65 s (bands at 10 k-points) on 16 vCPUs, summing to 2.1 min.", "PBEsol+U DFPT permittivity and Born charges with their ground state (34 atoms, 45 k-points, 96-point k-mesh for the field's response in a reduced basis, spin-polarised): 5.7 min on 32 vCPUs (Intel Xeon).", "phono3py and FourPhonon, phonon Boltzmann transport with three-phonon scattering and randomly sampled four-phonon processes, after a fit of force constants to given forces (34 atoms, 175 three-phonon q-points): 5.8 min on 16 vCPUs (Intel Xeon).", "Together these used 877 vCPU-hours."]}}